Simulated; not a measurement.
{"formula": "ScNb2Pd9", "space_group": "I4/mmm", "property": "plasma frequency and Fermi velocity", "method": {"name": "r²SCAN", "program": "The DFT code and BoltzTraP2 26.3.1", "known_error": "In our tests on 28 metals, its plasma frequencies missed the measured ones by 13% in the median and were mostly too high, most of all in the magnets Fe and FeSn, at 1.7 and 2.6 times the measured."}, "notes": ["BoltzTraP2 interpolated the bands from 119 irreducible k-points. The sums over the Fermi surface are at 300 K, without spin–orbit coupling. The plasma frequency is Drude's, unscreened. All electrons are taken to have one mean free path λ, which isn't calculated. Correlations that make electrons heavier are left out."], "values": {"plasma_frequency_eV": 3.66, "rms_fermi_velocity_1e5_m_per_s": 4.96, "resistivity_times_mean_free_path_1e-16_ohm_m2": 19.5, "lowest_plasma_frequency_eV": 2.9, "highest_plasma_frequency_eV": 3.98, "resistivity_times_mean_free_path_along_best_axis_1e-16_ohm_m2": 16.2, "resistivity_times_mean_free_path_along_worst_axis_1e-16_ohm_m2": 32.3}, "structure": {"cell": {"a": 3.933, "c": 24.014}, "sites": [["Sc", "2a", 0, 0, 0], ["Nb", "4e", 0, 0, 0.334], ["Pd", "2b", 0, 0, 0.5], ["Pd", "4d", 0, 0.5, 0.25], ["Pd", "4e", 0, 0, 0.168], ["Pd", "8g", 0, 0.5, 0.0871]], "relaxed_in": "r²SCAN", "starting_structure": "a calculated one, made by putting other elements into a structure from the Materials Project or the Crystallography Open Database and relaxing it with the learned potential PET-OMat"}, "ground_state": {"method": "r²SCAN", "program": "dft", "energy_above_hull_meV_per_atom": 32, "magnetic_order": "none"}, "notes_on_the_results": {"notes": ["The plasma frequency is 3.98 eV in the ab plane and 2.90 along c, with a root mean square of 3.66. On their own k-mesh, these sums have 0.32 states per eV and atom at the Fermi level.", "The resistivity times λ is 16.2 × 10⁻¹⁶ Ω m² in the ab plane and 32.3 along c, with a harmonic mean of 19.5."]}, "run_times": {"this_property": ["r²SCAN single point with band energies (12 atoms, 256 k-points, bands at 51 k-points): 27 s on 4 vCPUs (Intel Xeon).", "r²SCAN single point with band energies, 2 runs (12 atoms, 256 k-points): 10 s (bands at 119 k-points) and 17 s (bands at 320 k-points) on 16 vCPUs.", "BoltzTraP2, band interpolation and Boltzmann transport, 2 runs (12 atoms, 10 bands): 5 s (51 irreducible k-points) and 5 s (119 irreducible k-points) on 4 vCPUs (AMD EPYC).", "Together these used 9.7 vCPU-minutes."]}}